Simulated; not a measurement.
{"formula": "GeTe2", "space_group": "I-42d", "property": "Seebeck coefficient against doping and temperature", "of": {"carriers": "holes"}, "method": {"name": "Boltzmann equation at a constant relaxation time, on HSE06's bands with spin–orbit coupling, as our own script fitted them to its levels and r²SCAN's", "program": "The DFT code and BoltzTraP2 26.3.1", "known_error": "In our tests on 16 doped crystals with gaps under 1 eV in r²SCAN, it missed 66 measured coefficients by 20 μV/K in the median, and nine in ten by under 70."}, "notes": ["Each mass is that of one parabolic band with as many holes and the same conductivity or Seebeck coefficient. Those are of the holes alone, and count the undoped crystal's own among them.", "The values without an axis are for grains of all orientations side by side.", "While one sign of carrier conducts, the coefficient depends on how the relaxation time changes with energy, and not on its length. The second set of values has scattering in proportion to the density of states, which in doped crystals missed measurements by more, nearly always falling short, and sometimes had the wrong sign.", "Doping only moves the Fermi level in the static crystal's bands, which is crude at 10²¹ per cm³. Phonon drag and polarons are left out, and whether the crystal can be so doped or so heated isn't calculated.", "The remaining notes are on the crystal's structure and ground state.", "With spin–orbit coupling a gap in r²SCAN+rVV10 is usually too narrow, so it needn't be nearer the real one than the gap without."], "caution": "The crystal's structure or ground state is in some doubt; see the notes after the results.", "structure": {"cell": {"a": 6.147, "c": 10.747}, "sites": [["Ge", "4a", 0, 0, 0], ["Te", "8d", 0.2611, 0.25, 0.125]], "relaxed_in": "r²SCAN+rVV10", "starting_structure": "a calculated one from the Alexandria database"}, "values": {"net_doping_per_cm3": [1e+18, 1e+19, 1e+20, 1e+21], "seebeck_coefficient_microvolt_per_K": {"300 K": [375, 194, 81, 38], "600 K": [492, 312, 160, 73], "900 K": [134, 376, 224, 101]}, "seebeck_coefficient_with_scattering_by_density_of_states_microvolt_per_K": {"300 K": [310, 128, 21, 5], "600 K": [402, 216, 65, 8], "900 K": [133, 267, 111, 16]}, "seebeck_coefficient_by_axis_microvolt_per_K": {"a": {"300 K": [395, 211, 88, 38], "600 K": [509, 329, 170, 73], "900 K": [132, 388, 232, 100]}, "c": {"300 K": [355, 173, 67, 39], "600 K": [467, 286, 142, 75], "900 K": [138, 355, 209, 105]}}, "conductivity_over_relaxation_time_1e18_per_ohm_m_s": {"300 K": [0.067, 0.64, 5.2, 39], "600 K": [0.057, 0.55, 4.9, 37], "900 K": [0.14, 0.5, 4.5, 34]}, "conductivity_over_relaxation_time_by_axis_1e18_per_ohm_m_s": {"a": {"300 K": [0.051, 0.52, 5.0, 42], "600 K": [0.051, 0.5, 4.8, 39], "900 K": [0.14, 0.48, 4.5, 36]}, "c": {"300 K": [0.098, 0.88, 5.5, 35], "600 K": [0.07, 0.66, 5.0, 33], "900 K": [0.15, 0.53, 4.4, 31]}}, "undoped_seebeck_coefficient_microvolt_per_K": {"300 K": -4, "600 K": -48, "900 K": -46}, "undoped_seebeck_coefficient_with_scattering_by_density_of_states_microvolt_per_K": {"300 K": 406, "600 K": 94, "900 K": -6}, "undoped_seebeck_coefficient_by_axis_microvolt_per_K": {"a": {"300 K": -166, "600 K": -82, "900 K": -52}, "c": {"300 K": 226, "600 K": 9, "900 K": -35}}, "undoped_conductivity_over_relaxation_time_1e18_per_ohm_m_s": {"300 K": 9.7e-06, "600 K": 0.0099, "900 K": 0.14}, "undoped_conductivity_over_relaxation_time_by_axis_1e18_per_ohm_m_s": {"a": {"300 K": 8.6e-06, "600 K": 0.0094, "900 K": 0.13}, "c": {"300 K": 1.2e-05, "600 K": 0.011, "900 K": 0.14}}, "undoped_carriers_of_each_sign_per_cm3": {"300 K": 74000000000000.0, "600 K": 8.4e+16, "900 K": 1.3e+18}, "fermi_level_below_the_valence_band_top_eV": {"300 K": [-0.05, 0.02, 0.15, 0.41], "600 K": [-0.16, -0.04, 0.12, 0.4], "900 K": [-0.26, -0.13, 0.07, 0.37]}, "conductivity_mass_in_electron_masses": {"300 K": [0.42, 0.44, 0.55, 0.72], "600 K": [0.5, 0.51, 0.58, 0.76], "900 K": [0.58, 0.59, 0.63, 0.83]}, "seebeck_mass_in_electron_masses": {"300 K": [0.4, 0.42, 0.61, 1.3], "600 K": [0.54, 0.56, 0.72, 1.3], "900 K": [0.73, 0.74, 0.85, 1.2]}, "highest_power_factor_over_relaxation_time_1e10_W_per_m_K2_s": {"300 K": 5.9, "600 K": 20, "900 K": 36}, "doping_at_that_power_factor_per_cm3": {"300 K": 7e+20, "600 K": 8e+20, "900 K": 7e+20}, "seebeck_coefficient_at_that_power_factor_microvolt_per_K": {"300 K": 46, "600 K": 83, "900 K": 118}, "with_a_coefficient_of_at_least_100_microvolt_per_K": {"highest_power_factor_over_relaxation_time_1e10_W_per_m_K2_s": {"300 K": 3.0, "600 K": 19}, "doping_at_that_power_factor_per_cm3": {"300 K": 5e+19, "600 K": 4e+20}, "seebeck_coefficient_at_that_power_factor_microvolt_per_K": {"300 K": 102, "600 K": 101}}, "gap_of_these_bands_eV": 0.61}, "ground_state": {"method": "r²SCAN+rVV10", "program": "dft", "energy_above_hull_meV_per_atom": 25, "magnetic_order": "none"}, "notes_on_the_results": {"notes": ["The bands are r²SCAN's, corrected by a fit to HSE06's own levels at 53 k-points. Near the edges the fit misses a point that is left out of it by about 4 meV, on average.", "The bands have a gap of 0.61 eV, against a gap of 0.25 eV in r²SCAN with spin–orbit coupling. HSE06 was made self-consistent on a thin k-mesh, which can widen a narrow gap by about 0.05 eV.", "Within 0.3 eV of their top, the valence bands have maxima at Γ (one valley) and at Γ (one valley, 0.27 eV lower).", "The sums count the calculated bands' states within 1.2 eV of the band edges, with BoltzTraP2's limit on the Fermi function's argument (fd._FD_XMAX) set to 60. For the second set, our script finds the mean squared velocity at each energy in bins of 0.005 meV, on up to eight randomly shifted k-meshes.", "BoltzTraP2 interpolated the bands from 158 k-points that symmetry leaves distinct, and misses further points near the edges by about 2 meV. As a check, the sums were repeated with those further points in the interpolation, with other random shifts. That changes the given tables of Seebeck coefficients and conductivities by 4% or less, with a coefficient's size taken as at least 86 μV/K and at most 500.", "The undoped crystal's own electrons and holes change the coefficient by 10 μV/K or more up to 10¹⁸ per cm³ at 600 K and up to 10¹⁹ at 900 K, and the second set's often at heavier doping and lower temperature too. Those values hang on the gap, and on giving electrons and holes the same relaxation time.", "The undoped values hang on the gap, and the coefficient above all on the assumption that electrons and holes have the same relaxation time. At 300 and 600 K the two sets disagree even in its sign, so the bands alone don't settle it. At 300 and 600 K they hold only for a perfect crystal, since a real one's defects can outnumber so few carriers.", "The highest power factor is sought among the dopings of 10¹⁷ to 10²¹ per cm³ that give the coefficient the carriers' own sign, and leave the Fermi level within 0.5 eV of the gap. At 300 and 600 K its coefficient is under 100 μV/K in size, so the carriers' own conduction of heat would leave a poor thermoelectric.", "The remaining notes are on the crystal's structure and ground state.", "In r²SCAN+rVV10, a gap as narrow as this crystal's is often half the real one, or less."]}, "run_times": {"this_property": ["r²SCAN single point, 2 runs (6 atoms): 12 s (200 k-points) and 13 s (75 k-points) on 4 vCPUs (AMD EPYC).", "r²SCAN single point with band energies, 2 runs (6 atoms, 5×5×5 k-mesh): 10 s (bands at 6 k-points) and 29 s (bands at 70 k-points) on 4 vCPUs (AMD EPYC).", "r²SCAN+SOC single point with band energies, 3 runs (6 atoms, 5×5×5 k-mesh): from 16 s (bands at 27 k-points) to 35 s (bands at 96 k-points) on 16 vCPUs (AMD EPYC), summing to 78 s.", "r²SCAN+SOC single point with band energies, 3 runs (6 atoms, 5×5×5 k-mesh): from 38 s (bands at 3 k-points) to 44 s (bands at 4 k-points) on 4 vCPUs (AMD EPYC), summing to 2.0 min.", "Gaussian-process model of a hybrid's correction to the bands, 3 runs: 2 to 3 s each on 4 vCPUs (AMD EPYC), summing to 7 s.", "HSE06+SOC single point with band energies, 2 runs (6 atoms, 16 k-points, light settings): 3.0 min (bands at 20 k-points) and 4.0 min (bands at 28 k-points) on 16 vCPUs (AMD EPYC).", "BoltzTraP2, band interpolation and Boltzmann transport, 2 runs (6 atoms, 12 bands): 22 s (198 irreducible k-points) and 33 s (158 irreducible k-points) on 4 vCPUs (AMD EPYC).", "BoltzTraP2, band interpolation and search for valleys (6 atoms, 12 bands, 158 irreducible k-points): 12 s on 4 vCPUs (AMD EPYC).", "Together these used 2.5 vCPU-hours."]}}